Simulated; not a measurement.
{"formula": "Li3SmDy2Se6", "space_group": "C2/m", "property": "refractive index and optical absorption", "method": {"name": "r²SCAN by independent particles, moved to HSE06's gap, without excitons, local fields, phonons or spin–orbit coupling", "program": "our DFT code", "known_error": "We have no test with 4f electrons held in the core, and in our tests on 54 other crystals with direct gaps over 1.2 eV, it missed the refractive index measured below the gap by 3% on average."}, "notes": ["The 4f electrons of Sm and Dy are held in the core, so every transition from or to them is missing, and the real crystal can absorb light below these onsets.", "The onsets share the error of HSE06's gap. In our tests on six semiconductors with 4f electrons in the core, HSE06's gap was narrower than the measured one, mostly an edge of absorption, by 0.35 eV on average and by up to 0.6.", "Coordinates of k are in the reciprocal axes of the conventional cell.", "The remaining notes are on the crystal's structure and ground state.", "Sm and Dy are calculated as trivalent, with their 4f electrons held in the core, so those moments and levels are left out. Their PAW files are pslibrary's, regenerated with an added f projector that was set by agreement with VASP.", "Sm's empty 4f level may really lie below the conduction band, and narrow the gap.", "The gap in r²SCAN is typically 20 to 30% too narrow, by our tests."], "caution": "Some of these results are doubtful; see the notes after them.", "structure": {"cell": {"a": 7.072, "b": 12.252, "c": 6.913, "beta": 109.92}, "sites": [["Li", "2a", 0, 0, 0], ["Li", "4g", 0, 0.332, 0], ["Sm", "2d", 0, 0.5, 0.5], ["Dy", "4h", 0, 0.1666, 0.5], ["Se", "4i", 0.2457, 0, 0.7533], ["Se", "8j", 0.2466, 0.1694, 0.2477]], "relaxed_in": "r²SCAN", "starting_structure": "a calculated one from the Alexandria database"}, "values": {"refractive_index_at_long_wavelengths": 2.48, "electronic_permittivity": 6.13, "refractive_index_at_589_nm": 2.65, "refractive_index_at_589_nm_by_polarisation": {"perpendicular to the ab plane": 2.55, "along a": 2.7, "along b": 2.7}, "birefringence_at_long_wavelengths": 0.11, "birefringence_at_589_nm": 0.15, "abbe_number": null, "onset_of_direct_absorption_at_1_per_μm_eV": 3.41, "onset_above_band_gap_eV": 1.12, "onset_of_direct_absorption_at_10_per_μm_eV": 3.47, "direct_absorption_at_589_nm_per_μm": 0, "efficiency_of_an_ideal_solar_cell_0.5_μm_thick_by_direct_absorption_percent": 1.2}, "ground_state": {"method": "r²SCAN", "program": "our DFT code", "energy_above_hull_meV_per_atom": 1, "magnetic_order_without_4f_moments": "none"}, "notes_on_the_results": {"notes": ["Every transition is moved up by 0.44 eV, which makes the least direct gap 2.88 eV, as in HSE06. The band gap in HSE06 is 2.29 eV, and without phonons nothing is absorbed between the two.", "The transition across r²SCAN's least direct gap, at the zone-boundary point k = (0.5, 0.5, −0.5), is forbidden or nearly so: its Kane energy 2|p|²/m is under 0.01 eV. The first transition at that point whose mean Kane energy is 1 eV or more lies 0.57 eV higher.", "Direct absorption that is under 1 per μm, but can still matter in a thick piece, begins at the least direct gap of 2.88 eV.", "The polarisations' onsets lie close together: their spread, from where one reaches 1 per μm to where all do, is 0.02 eV.", "Up to 10 eV, the mean ε₂, smoothed by 0.1 eV, has peaks of 12 at 4.0 eV and 11 at 6.3 eV.", "The mean index rises by 0.1607 from 656 to 486 nm, for an Abbe number of 10.3, which doesn't count, since with phonons the crystal would absorb some of that light across its indirect gap.", "Sunlight (AM1.5G) offers 9.1 mA/cm² above the band gap of 2.29 eV, of which a film 500 nm thick on a mirror, with no reflection at its front, absorbs 0.7 by direct transitions. With only the radiative loss of a perfect absorber with that gap, a film's efficiency would be 1.2%. With so indirect a gap a real film also absorbs with a phonon's help, as silicon does, and could be far more efficient."]}, "run_times": {"this_property": ["Our DFT code, HSE06 single point with band energies (12 atoms, 36 k-points, bands at 3 k-points): 66 s on 16 vCPUs (AMD EPYC).", "Our DFT code, r²SCAN single point with independent-particle optics (12 atoms, 4×4×4 k-mesh, 137 bands, k·p interpolation between the k-points): 3.0 min on 4 vCPUs (Intel Xeon).", "Our DFT code, r²SCAN single point with independent-particle optics (12 atoms, 4×4×4 k-mesh, 1 k-point for the optics, 36 empty bands): 33 s on 4 vCPUs (Intel Xeon).", "Together these used 32 vCPU-minutes."]}}